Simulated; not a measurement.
{"formula": "CdO", "space_group": "P6_3/mmc", "property": "electric field gradients and quadrupole couplings", "method": {"name": "r²SCAN", "program": "dft", "known_error": "In our tests on 74 crystals, 83 quadrupole couplings of various elements lay typically 10% from the measured ones, and within 25% four times in five, though small ones can be far off."}, "notes": ["The gradients are for atoms at rest. Vzz is the tensor's principal value of largest size. A coupling is the size of eQVzz/h, for the isotope's tabulated quadrupole moment Q (Stone, IAEA, INDC(NDS)-0833, 2021).", "The remaining notes are on the crystal's structure and ground state.", "The gap of an oxide of Zn, Cd, In or tetravalent Sn in r²SCAN is often half the real one."], "values": {"sites": {"Cd": {"Vzz_1e21_V_per_m2": 2.09, "asymmetry": 0.0}, "O": {"Vzz_1e21_V_per_m2": -0.58, "asymmetry": 0.0, "Vzz_axis": "along c (towards a neighbouring Cd)", "isotope": "17O", "quadrupole_coupling_size_MHz": 0.36, "highest_NQR_line_MHz": 0.108}}}, "structure": {"cell": {"a": 3.866, "c": 4.733}, "sites": [["Cd", "2c", "1/3", "2/3", 0.25], ["O", "2d", "1/3", "2/3", 0.75]], "relaxed_in": "r²SCAN", "starting_structure": "a calculated one from the Open Quantum Materials Database"}, "ground_state": {"method": "r²SCAN", "program": "dft", "energy_above_hull_meV_per_atom": 48, "magnetic_order": "none"}, "notes_on_the_results": {"notes": ["By Löwdin's projections, O's p orbital along the axis of Vzz holds 1.78 electrons, and the two across it 1.78 each on average. These counts move charge from anions to cations, so they compare only between sites with like neighbours, and to about 0.03 electron. In our tests an imbalance of under 0.2 electron followed the gradient poorly.", "The remaining notes are on the crystal's structure and ground state.", "The crystal lies 48 meV per atom above another structure of this formula, a measured one (COD 9006671) in space group Fm-3m."]}, "run_times": {"this_property": ["r²SCAN single point with electric field gradients (4 atoms, 800 k-points): 4 s on 4 vCPUs (AMD EPYC).", "r²SCAN single point (4 atoms, 800 k-points): 4 s on 4 vCPUs (AMD EPYC).", "Together these used 32 vCPU-seconds."]}}